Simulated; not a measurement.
{"formula": "SrCaPdZn", "space_group": "R3m", "property": "plasma frequency and Fermi velocity", "method": {"name": "r²SCAN+rVV10", "program": "The DFT code and BoltzTraP2 26.3.1", "known_error": "In our tests on 28 metals, its plasma frequencies missed the measured ones by 13% in the median and were mostly too high, most of all in the magnets Fe and FeSn, at 1.7 and 2.6 times the measured."}, "notes": ["BoltzTraP2 interpolated the bands from 512 irreducible k-points. The sums over the Fermi surface are at 300 K, without spin–orbit coupling. The plasma frequency is Drude's, unscreened. All electrons are taken to have one mean free path λ, which isn't calculated. Correlations that make electrons heavier are left out."], "structure": {"cell": {"a": 4.348, "c": 22.317}, "sites": [["Sr", "3a", 0, 0, 0], ["Ca", "3a", 0, 0, 0.1748], ["Pd", "3a", 0, 0, 0.4265], ["Zn", "3a", 0, 0, 0.7606]], "relaxed_in": "r²SCAN+rVV10", "starting_structure": "a calculated one from the Alexandria database"}, "values": {"plasma_frequency_eV": 4.19, "rms_fermi_velocity_1e5_m_per_s": 6.17, "resistivity_times_mean_free_path_1e-16_ohm_m2": 18.7, "lowest_plasma_frequency_eV": 4.04, "highest_plasma_frequency_eV": 4.26, "resistivity_times_mean_free_path_along_best_axis_1e-16_ohm_m2": 18.2, "resistivity_times_mean_free_path_along_worst_axis_1e-16_ohm_m2": 19.8}, "ground_state": {"method": "r²SCAN+rVV10", "program": "dft", "energy_above_hull_meV_per_atom": 32, "magnetic_order": "none"}, "notes_on_the_results": {"notes": ["The plasma frequency is 4.26 eV in the ab plane and 4.04 along c, with a root mean square of 4.19. On their own k-mesh, these sums have 0.54 states per eV and atom at the Fermi level.", "The resistivity times λ is 18.2 × 10⁻¹⁶ Ω m² in the ab plane and 19.8 along c, with a harmonic mean of 18.7."]}, "run_times": {"this_property": ["r²SCAN+rVV10 single point with band energies, 2 runs (4 atoms, 392 k-points): 16 s (bands at 88 k-points) and 19 s (bands at 169 k-points) on 4 vCPUs (AMD EPYC).", "r²SCAN+rVV10 single point with band energies, 3 runs (4 atoms, 392 k-points): from 8 s to 14 s (both of those: bands at 320 k-points) on 16 vCPUs (AMD EPYC), summing to 31 s.", "BoltzTraP2, band interpolation and Boltzmann transport, 3 runs (4 atoms, 3 bands): from 8 s (88 irreducible k-points) to 8 s (512 irreducible k-points) on 4 vCPUs (Intel Xeon), summing to 24 s.", "Together these used 12 vCPU-minutes."]}}